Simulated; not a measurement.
{"formula": "Ca2(O2)F5", "space_group": "Cmmm", "property": "lattice thermal conductivity", "of": {"temperature_K": 300}, "method": {"name": "harmonic phonons by finite displacements in r²SCAN", "program": "Our DFT code for the forces and phonopy 4.13 for the interpolation, with our own scripts for the force constants and sums", "known_error": "In our tests of r²SCAN, 11 of 136 crystals with a measured structure had an imaginary mode, and in 7 crystals whose lowest mode was at 20i to 73i cm⁻¹, VASP's lay within 9 cm⁻¹ of it."}, "notes": ["Wavevectors q are in the reciprocal axes of the conventional cell.", "The remaining notes are on the crystal's structure and ground state.", "Where the moments lie on non-metals, the gap in r²SCAN can be far narrower than a hybrid functional's.", "r²SCAN can choose the wrong magnetic order, or give one to a crystal that really has none."], "caution": "Some of these results are doubtful; see the notes after them.", "values": {"conductivity_W_per_m_K": null}, "structure": {"cell": {"a": 4.265, "b": 14.486, "c": 4.505}, "sites": [["Ca", "4i", 0, 0.1493, 0], ["O", "4j", 0, 0.4604, 0.5], ["F", "2a", 0, 0, 0], ["F", "4i", 0, 0.3107, 0], ["F", "4j", 0, 0.1232, 0.5]], "relaxed_in": "r²SCAN", "starting_structure": "a calculated one from the Alexandria database"}, "ground_state": {"method": "r²SCAN", "program": "our DFT code", "energy_above_hull_meV_per_atom": 118, "magnetic_order": "ferromagnetic", "kind_of_order_is_decided_in_this_method": false}, "notes_on_the_results": {"notes": ["No conductivity was calculated, since the Boltzmann equation needs every phonon to be real.", "With so small a gap the electrons are smeared by 0.15 eV, as a metal's are, which can put some of them across it.", "There are imaginary modes at 6 of the 6 wavevectors that were calculated. The lowest calculated mode is 137i cm⁻¹ at q = (1/2, 1/2, 1/2). It has 51% of its kinetic energy on F and 49% on O. O moves furthest. So the crystal would distort at 0 K, unless zero-point motion prevents it. Heat can make such a structure stable, which harmonic phonons can't show.", "The remaining notes are on the crystal's structure and ground state.", "The magnetic order is undecided, since the lowest states are too close to rank with confidence."]}, "run_times": {"this_property": ["Our DFT code, r²SCAN single point, 46 runs (spin-polarised): from 14 s (9 atoms, 512 k-points) to 2.5 min (18 atoms, 256 k-points) on 16 vCPUs, summing to 33 min.", "phonopy, phonon spectrum and thermal properties from given force constants (9 atoms): 3 s on 4 vCPUs (AMD EPYC).", "phonopy, phonon density of states from given force constants (9 atoms): 3 s on 4 vCPUs (AMD EPYC).", "Together these used 8.7 vCPU-hours."]}}